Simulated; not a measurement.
{"formula": "MgF2", "space_group": "P4_2/mnm", "property": "the band gap in LAK, TASK, mTASK or HLE17, semilocal stand-ins for a hybrid", "method": {"name": "a meta-GGA made for gaps, starting from the crystal as relaxed in r²SCAN", "program": "VASP 6.6.1", "settings": {"functional": "TASK"}, "run_in": "TASK", "in_general": "Each meta-GGA is self-consistent on the ground state's structure and magnetic order, without spin–orbit coupling. In our tests against measured gaps, mean errors for s–p semiconductors and wide-gap insulators were: TASK +0.1 and −0.5 eV, mTASK +0.4 and +0.5, LAK −0.2 and −2.4, HLE17 −0.3 and −1.7, and r²SCAN −0.6 and −2.5. All were low for oxides with empty d shells, and TASK averaged −0.7 in oxides and fluorides. VASP gives the levels, and our own scripts find the band edges. Any check in GPAW calls Libxc through a wrapper of our own for LAK and HLE17, and makes some of its PAW files afresh."}, "structure": {"cell": {"a": 4.622, "c": 3.047}, "sites": [["Mg", "2a", 0, 0, 0], ["F", "4f", 0.3029, 0.3029, 0]], "relaxed_in": "r²SCAN", "starting_structure": "a measured one from the Crystallography Open Database"}, "values": {"band_gap_in_TASK_in_eV": 11.01, "excess_of_the_least_direct_gap_over_the_band_gap_in_TASK_in_eV": 0}, "notes_on_the_results": {"notes": ["Band gap in TASK, by VASP, on the structure that r²SCAN gave: 11.01 eV, direct, at Γ.", "Band gap in r²SCAN itself, by our DFT code in the ground state: 8.07 eV, direct, at Γ."]}, "run_times": {"this_calculation": ["VASP, TASK ground state and band-edge search (6 atoms, 128 k-points): 31 s on 16 vCPUs (AMD EPYC)."]}}